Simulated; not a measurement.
{"formula": "SrAgIn3", "space_group": "I4mm", "property": "relaxed structure and formation energy", "method": {"name": "r²SCAN", "program": "dft", "known_error": "On alloys and other crystals with few anions or none in our tests, it missed measured formation enthalpies by 0.05 eV per atom and volumes by 1.5% on average. Its competing phases and elements may have used one too. Put on one zero, their energies agreed within 0.13 meV per atom in nine of ten, but about one magnetic run in fifty ended in another state."}, "notes": ["A learned potential took the relaxation's first steps, and DFT finished it. No distortion of lower symmetry was looked for, except any that an order of spins or orbitals brings, so the crystal may be unstable against one.", "The hull is built from a list of measured and predicted phases of these elements, in the same method. Most of those were relaxed by a learned potential and then loosely by DFT, which in a few left the potential's cell as it was.", "In our tests the cohesive energies of 22 transition metals missed by 0.4 eV per atom on average, and a compound carries its elements' errors in proportion.", "The states at the Fermi level are averaged over about 0.1 eV.", "A label such as In1 counts that element's sites, in the structure's order.", "The formation energy is relative to fcc Sr (ferromagnetic in r²SCAN, unlike the real metal; the moments lower that metal by about 8 meV per Sr atom), fcc Ag and tetragonal In.", "Our list of phases has no other structure of this formula, so none was compared."], "values": {"formation_energy_eV_per_atom": -0.418, "energy_above_hull_meV_per_atom": 0, "cohesive_energy_eV_per_atom": 2.79, "band_gap_eV": 0.0, "states_at_fermi_level_per_eV_per_atom": 0.38, "unenhanced_sommerfeld_coefficient_mJ_per_K2_per_mol_of_atoms": 0.89, "density_g_per_cm3": 6.71, "volume_Å3_per_atom": 26.73, "magnetic_order": "none", "dimensions_of_bonding": 3, "is_polar": true, "nearest_neighbours_Å": {"Ag–In": 2.71, "Sr–Ag": 3.54}, "neighbours": {"Sr": "4 Ag at 3.54 Å and 12 In (4 at 3.55, 4 at 3.77 and 4 at 4.00 Å)", "Ag": "5 In (1 at 2.71 and 4 at 2.84 Å) and 4 Sr at 3.54 Å", "In1": "1 Ag at 2.71 Å, 4 In at 2.99 Å and 4 Sr at 3.55 Å", "In2": "2 Ag at 2.84 Å, 6 In (2 at 2.99 and 4 at 3.27 Å) and 4 Sr (2 at 3.77 and 2 at 4.00 Å) [distorted cuboctahedron]"}, "lowest_mixture_of_other_formulas": [{"formula": "Sr3Ag2In9", "space_group": "Immm", "share_of_atoms": 0.56, "formation_energy_eV_per_atom": -0.434, "structure_is_from": "Alexandria"}, {"formula": "SrAg6In6", "space_group": "Immm", "share_of_atoms": 0.26, "formation_energy_eV_per_atom": -0.208, "structure_is_from": "Alexandria"}, {"formula": "SrIn2", "space_group": "P6_3/mmc", "share_of_atoms": 0.18, "formation_energy_eV_per_atom": -0.621, "structure_is_from": "the Materials Project"}], "energy_above_that_mixture_meV_per_atom": -10}, "structure": {"cell": {"a": 4.628, "c": 12.48}, "sites": [["Sr", "2a", 0, 0, 0], ["Ag", "2a", 0, 0, 0.3928], ["In", "2a", 0, 0, 0.6101], ["In", "4b", 0, 0.5, 0.2613]], "relaxed_in": "r²SCAN", "before_relaxation": {"source": "a calculated one from the Open Quantum Materials Database", "space_group": "I4mm", "cell": {"a": 4.637, "c": 12.67}, "sites": [["Sr", "2a", 0, 0, 0], ["Ag", "2a", 0, 0, 0.3967], ["In", "2a", 0, 0, 0.6118], ["In", "4b", 0, 0.5, 0.2632]]}}, "notes_on_the_results": {"notes": ["The relaxed crystal is itself among the listed phases, one built by analogy with a form of SrAuIn₃.", "No moments survive from a start with parallel spins."]}, "run_times": {"relaxation_and_ground_state": ["The learned potential PET-MAD, first guess at the structure, which DFT may not use (5 atoms): 12 s on 4 vCPUs (AMD EPYC).", "r²SCAN single point, 4 runs (5 atoms): from 8 s (243 k-points, light settings) to 17 s (800 k-points) on 4 vCPUs (AMD EPYC), summing to 46 s.", "r²SCAN relaxation (5 atoms, 256 k-points, 6 steps): 22 s on 4 vCPUs (AMD EPYC).", "r²SCAN relaxation (5 atoms, 800 k-points, 5 steps): 14 s on 16 vCPUs (AMD EPYC).", "r²SCAN single point with band energies (5 atoms, 400 k-points, bands at 153 k-points): 27 s on 4 vCPUs (AMD EPYC).", "Together these used 11 vCPU-minutes."]}}